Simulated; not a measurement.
{"formula": "MnPSe3", "space_group": "R-3", "property": "relaxed structure and ground state", "method": {"name": "PBE", "program": "VASP 6.6.1", "in_general": "The crystal is relaxed with density functional theory in VASP, a plane-wave PAW code, using PBE, a GGA functional, with spin. DFT starts from a learned potential's guess (PET-MAD or PET-OMat) where that lies near the starting structure, and from the starting structure too where the guess goes far. A few collinear magnetic orders are tried wherever a moment survives, and the relaxation keeps the starting symmetry unless such an order lowers it. All this is at 0 K, for perfectly ordered crystals, without zero-point energy, spin–orbit coupling, a Hubbard U or long-range dispersion forces. VASP gives the energies, forces and stresses, and our own optimiser moves the atoms and the cell, with the stress corrected for the finite cutoff."}, "structure": {"cell": {"a": 6.392, "c": 22.97}, "sites": [["Mn", "6c", 0, 0, 0.1667], ["P", "6c", 0, 0, 0.4513], ["Se", "18f", -0.0021, 0.3315, 0.2405]], "relaxed_in": "PBE", "starting_structure": "a calculated one from the Materials Project", "before_relaxation": {"space_group": "R-3", "cell": {"a": 6.4, "c": 20.716}, "sites": [["Mn", "6c", 0, 0, 0.1676], ["P", "6c", 0, 0, 0.4464], ["Se", "18f", 0.0017, 0.3378, 0.2488]]}}, "values": {"volume_Å3_per_atom": 27.1, "density_g_per_cm3": 3.96, "formation_energy_eV_per_atom": -0.272, "band_gap_eV": 0.97, "least_direct_gap_eV": 1.12, "magnetic_order": "antiferromagnetic", "net_spin_moment_μB_per_formula_unit": 0.0, "largest_atomic_spin_moment_μB": 4.21}, "notes_on_the_results": {"notes": ["Relaxed MnPSe₃: space group R-3, 10 atoms in the primitive cell, 27.10 Å³ per atom, 3.96 g/cm³", "Neighbours: Mn has 6 Se at 2.72 Å [MnSe₆ octahedron, angles 85 to 95°]. P has 3 Se at 2.22 Å and 1 P at 2.24 Å. Se has 1 P at 2.22 Å and 2 Mn at 2.72 Å. The shortest Mn–Mn distance is 3.69 Å.", "The strongest bonds, judged by their lengths, form layers, and the shortest contact between those is Se–Se at 4.77 Å.", "Formation energy: −0.272 eV per atom, from α-Mn (space group I-43m, taken as ferrimagnetic, unlike the real metal), black P (space group Cmce; measured enthalpies usually start from red P or else from white P, which lies higher) and trigonal Se (space group P3_121).", "Magnetism: antiferromagnetic, with no net moment. Spins are opposed in all of the Mn–Mn pairs at 3.69 Å. The spins form alternating (101) layers, 1.8 to 3.6 Å apart. The moments within atomic spheres, whose radii are about 0.4 of each atom's shortest bond and so grow with it, are Mn ±4.21 μB.", "This is the lowest state found from 13 collinear starts. On the structure relaxed from parallel spins, rougher runs with fewer k-points give the states these energies in meV per Mn, by the share of Mn–Mn pairs that are opposed: this order (all at 3.70 Å and all at 7.62 Å), −85; all at 3.70 Å and none at 7.62 Å, −85; 1/3 at 3.70 Å and none at 7.62 Å, −57; 1/3 at 3.70 Å and all at 7.62 Å, −57; parallel, 0. With each relaxed and with the full k-points, this state lies 84 meV per Mn below parallel spins. The list leaves out further states, from −47 up. In the list, the state at 0 is a metal.", "Band gap (PBE): 0.97 eV, indirect, from a point near k = (0.23, −0.12, 0.43) to a point near k = (0.65, −0.33, 0.05). The least direct gap is 1.12 eV, at a point near k = (0.6, −0.3, 0.8). Here k is in the reciprocal axes of the conventional cell."]}, "run_times": {"this_calculation": ["VASP, PBE single point, 8 runs (10 atoms, spin-polarised, light settings): from 53 s (100 k-points) to 82 s (128 k-points) on 16 vCPUs, summing to 8.8 min.", "VASP, PBE single point, 9 runs (20 atoms, spin-polarised, light settings): from 87 s (50 k-points) to 33 min (64 k-points) on 32 vCPUs, summing to 56 min.", "The learned potential PET-OMat, finite-difference Hessian to precondition DFT's relaxation, 6 runs (10 atoms): 7 to 10 s each on 4 vCPUs (AMD EPYC), summing to 53 s.", "VASP, PBE relaxation, 6 runs (10 atoms, spin-polarised): from 2.2 min (25 k-points, 3 steps) to 8.3 min (98 k-points, 6 steps) on 16 vCPUs, summing to 27 min.", "VASP, PBE single point with band energies (10 atoms, 81 k-points, bands at 163 k-points, spin-polarised): 5.4 min on 16 vCPUs (AMD EPYC).", "Together these used 41 vCPU-hours."]}}